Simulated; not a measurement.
{"formula": "CsEuF3", "space_group": "Pm-3m", "property": "electric field gradients and quadrupole couplings", "method": {"name": "r²SCAN", "program": "dft", "known_error": "In our tests on 74 crystals, none a known magnet or with a U, 83 quadrupole couplings lay typically 10% from the measured ones, but small ones can be far off, and in four salts with nearly degenerate d orbitals Fe's Mössbauer splittings were mostly 1.6 to 3 times too large."}, "notes": ["The gradients are for atoms at rest. Vzz is the tensor's principal value of largest size.", "Spin–orbit coupling is left out, which can move the gradients at and beside Eu. In our tests it moved some heavy elements' by next to nothing, and Bi's in Bi₂Se₃ by over half.", "The gradients are those of the magnetic state, whose order, uneven filling of the orbitals or slight distortion can give a site a gradient or an asymmetry that the structure's symmetry forbids. Where it makes a site's atoms differ, the largest is given.", "The remaining notes are on the crystal's structure and ground state.", "r²SCAN can make the volume of a compound of divalent Eu 5% too small.", "r²SCAN can choose the wrong magnetic order in a metal."], "caution": "The crystal's structure or ground state is in some doubt; see the notes after the results.", "structure": {"cell": {"a": 4.778}, "sites": [["Cs", "1a", 0, 0, 0], ["Eu", "1b", 0.5, 0.5, 0.5], ["F", "3c", 0, 0.5, 0.5]], "relaxed_in": "r²SCAN", "starting_structure": "a calculated one from the Materials Project"}, "values": {"sites": {"Cs": {"Vzz_1e21_V_per_m2": 0.0}, "Eu": {"Vzz_1e21_V_per_m2": 0.0}, "F": {"Vzz_1e21_V_per_m2": -0.16, "asymmetry": 0.0, "Vzz_axis": "along ⟨100⟩ (towards a neighbouring Eu)"}}}, "ground_state": {"method": "r²SCAN", "program": "dft", "energy_above_hull_meV_per_atom": 19, "magnetic_order": "ferromagnetic", "kind_of_order_is_decided_in_this_method": false}, "notes_on_the_results": {"notes": ["Among the atoms of F, Vzz lies along 3 different directions.", "By Löwdin's projections, F's p orbital along the axis of Vzz holds 1.86 electrons, and the two across it 1.88 each on average. These counts move charge from anions to cations, so they compare only between sites with like neighbours, and to about 0.03 electron. In our tests an imbalance of under 0.2 electron followed the gradient poorly.", "The remaining notes are on the crystal's structure and ground state.", "The magnetic order is undecided, since the lowest states are too close to rank with confidence.", "r²SCAN puts europium's filled 4f states too high, which often closes a gap, and then makes its magnetic order unreliable. In that functional the crystal's electrons nearly fill whole bands, so the real one may well be a semiconductor."]}, "run_times": {"this_property": ["r²SCAN single point with electric field gradients, 2 runs (5 atoms, spin-polarised): 33 s (13×13×13 k-mesh) and 50 s (3,456 k-points) on 4 vCPUs (AMD EPYC).", "r²SCAN single point (5 atoms, 864 k-points, spin-polarised): 26 s on 4 vCPUs (AMD EPYC).", "Together these used 7.3 vCPU-minutes."]}}